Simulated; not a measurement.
{"step": "O2* → 2 O*", "covered_by": "O*, 6 in the cell, or 5.8 a nm²", "face": "Ir(111)", "about": "Part of a network of reactions for the thermal atomic layer deposition of Ir on itself. The slab was cut from the crystal at rev-vdW-DF2's lattice (a = 3.859 Å), and is 11.1 Å thick, with its lowest 67% of atoms held. In rev-vdW-DF2's tests of this slab with Cl, CO and an adatom, a finer k-mesh than the energies' moved an energy of adsorption by up to 0.02 eV (1.0%), a wider cell (where the site was the same) by 0.05 eV (2.3%), and more held layers by 0.06 eV (2.9%), where the percentages are of those energies' mean size.", "method": "Plane-wave PAW DFT in our DFT code. rev-vdW-DF2 made the structures and vibrations, from starts that learned potentials proposed, and r²SCAN+rVV10, optB88-vdW and RPBE are single points on those structures. optB88-vdW is close kin to rev-vdW-DF2, so their agreement shows little. RPBE has no dispersion, so it binds large fragments too weakly, to the slab and to each other. A star marks what is adsorbed. Energies are electronic, with no zero-point energy unless they say so. PET-MAD ran with D3 dispersion. The slab is Ir96, with its lowest 64 atoms held, in a cell of 1.03 nm² by 25 Å, with a dipole correction. Its k-mesh is 2×2 shifted for structures and 3×3 shifted for energies, which are extrapolated from a Gaussian smearing of 0.2 eV. Each energy had a search for lower electronic states. rev-vdW-DF2's also tested for a magnet, and the other methods have spin only where it found one. In a bond or a structure the slab's atoms are marked (s) and the layer's (l), and z is from the slab's highest atom under the layer alone. Atoms count as bonded within 1.22 times the sum of their covalent radii plus 0.1 Å, and hollows of different stacking aren't told apart. Wavenumbers are with the slab held still, so by the reduced mass the stretch of a bond to one of its atoms is too low, by up to about half where that atom is much the lighter. The layer is held still too, so the stretch of a heavy atom's bond to one of its light atoms can be several times too low. The layer's copies are spectators, and whatever the equation names is added to them. Every structure has that same count, which stay whole on the slab but are arranged anew, and its energy is taken against the layer alone, as its own search arranged it, which needn't be the lowest way. What is added can squeeze the spectators into the rest of a small cell, which can cost more than on a wide face at this coverage. Only a metal atom that is added, bare or in a complex, may bond to spectators, and not if one of its ligands is their like. Any other bond to one counts as another species, and so as another step. Whether such a layer would form, or last at a process's temperature, isn't tested here. Each reactant and product is at its lowest found, in a cell of its own with the whole layer. But O2* was sought by landing the free molecule, so a lower form may lie behind a barrier. A path may pass through such a form, and the values still count from the given one.", "the_layer_alone_in_rev-vdW-DF2": {"copies_by_their_bonds": {"O to 3 Ir": 6}}, "search": "The learned potential PET-MAD began 18 scans and 40 guesses with the bonds half made, tried tops in 64 further arrangements of the spectators, and refined the lowest. DFT tried 3 of its lowest paths, and a lower one may exist. Moves between sites, of the spectators too, are taken to be faster than the step.", "known_errors": ["Against 15 barriers of small molecules on Ru, Rh, Ir and NiAl, derived from measurements (three are those of functionals that match molecular beams, one of them RPBE), the mean absolute error was 0.41 eV (46% of the mean size) in rev-vdW-DF2, 0.50 (55%) in r²SCAN+rVV10, 0.35 (39%) in optB88-vdW and 0.16 (18%) in RPBE. On average rev-vdW-DF2 put the 7 from the gas 0.56 eV (77%) too low, the 5 splittings on the surface 0.29 eV (31%) too low and the 3 recombinations 0.28 eV (22%) too high. In rev-vdW-DF2, 29 differences between them of over 0.2 eV (0.87 on average) were 58% off, and 86% had the right sign. So rev-vdW-DF2 missed our pass mark (0.2 eV and 25%, with differences under 50% off and 85% right in sign). RPBE met it. Trends between faces are barely tested. No measured case had a halogen, a precursor or a large ligand, or was on Mo or a silicide.", "That check is of clean faces. Among spectators only two values were checked, water's binding among O on Ru and CO's barrier to burning among O on Rh (with 0.44 of a layer, against the measured 0.5), and the mean absolute error was 0.18 eV (20% of the mean size) in rev-vdW-DF2, 0.33 (37%) in r²SCAN+rVV10, 0.18 (21%) in optB88-vdW and 0.27 (30%) in RPBE. These are too few for a pass.", "A lower arrangement may exist. A fragment that is no step's reactant has seldom had such a start.", "Of 161 random states and tops on covered faces, a search twice as long from another seed found one lower by over 0.1 eV for 29 (18%), by 1.12 eV at most, and only a higher one for 25. It found one for 1 of the 2 that had none.", "In 14 random cases with no spin in the narrower cells, VASP's r²SCAN+rVV10 gave the saddles' heights over their two ends within 0.008 eV of this program's on average (1.0% of their mean size), and 0.04 eV at worst."], "outcome": "The top is a saddle that was converged on DFT's forces, with a negative curvature along its mode. DFT relaxations from its two sides gave the structures before and after it. Those could stop at 0.05 eV/Å, so either may be a shelf and no true minimum.", "top_above_the_reactants_eV": {"covered": {"rev-vdW-DF2": 0.2, "r²SCAN+rVV10": 0.22, "optB88-vdW": 0.19, "RPBE": 0.28, "range": "0.09 eV, 40% of their mean size (0.03 eV without RPBE)"}, "clean": {"rev-vdW-DF2": 0.13, "r²SCAN+rVV10": 0.22, "optB88-vdW": 0.1, "RPBE": 0.13}}, "top_above_the_free_molecule_eV": {"covered": {"rev-vdW-DF2": -1.15, "r²SCAN+rVV10": -1.08, "optB88-vdW": -1.16, "RPBE": -0.28, "range": "0.88 eV, 96% of their mean size (0.08 eV without RPBE)", "signs": "agree"}, "clean": {"rev-vdW-DF2": -1.46, "r²SCAN+rVV10": -1.32, "optB88-vdW": -1.51, "RPBE": -0.73}}, "top_above_the_products_eV": {"covered": {"rev-vdW-DF2": 1.99, "r²SCAN+rVV10": 2.29, "optB88-vdW": 1.97, "RPBE": 1.81, "range": "0.48 eV, 24% of their mean size (0.32 eV without RPBE)"}, "clean": {"rev-vdW-DF2": 2.5, "r²SCAN+rVV10": 2.8, "optB88-vdW": 2.47, "RPBE": 2.3}}, "reaction_energy_eV": {"covered": {"rev-vdW-DF2": -1.8, "r²SCAN+rVV10": -2.07, "optB88-vdW": -1.79, "RPBE": -1.53, "range": "0.54 eV, 30% of their mean size (0.28 eV without RPBE)", "signs": "agree"}, "clean": {"rev-vdW-DF2": -2.37, "r²SCAN+rVV10": -2.57, "optB88-vdW": -2.37, "RPBE": -2.16}}, "rise_of_the_top_from_the_clean_face_eV": {"rev-vdW-DF2": 0.31, "r²SCAN+rVV10": 0.24, "optB88-vdW": 0.35, "RPBE": 0.46, "range": "0.22 eV, 65% of their mean size (0.11 eV without RPBE)", "signs": "agree"}, "rates": {"about": "By transition-state theory, at kT/h over the highest in free energy of the top and the two sides, with no tunnelling, diffusion or count of equivalent paths. Where two fragments meet, a constant is per site, and is to be multiplied by both coverages. The adsorbate's atoms vibrate harmonically on a rigid slab, with imaginary modes and those under 50 cm⁻¹ raised to that, which understates the entropy of what is loosely bound. They leave out the layer's own vibrations and the entropy of its arrangements.", "°C": [200, 300, 400], "forward": {"rev-vdW-DF2_zero_point_change_to_the_top_eV": -0.04, "rev-vdW-DF2_prefactor_over_the_top_at_300_°C_per_s": "6.8e+12", "log10_rate_constant_per_s": {"rev-vdW-DF2": [11.1, 11.4, 11.7], "r²SCAN+rVV10": [10.8, 11.2, 11.5], "optB88-vdW": [11.2, 11.5, 11.7], "RPBE": [10.2, 10.7, 11.1], "range": [1.0, 0.8, 0.6], "range_without_RPBE": [0.4, 0.3, 0.2]}}, "backward": {"rev-vdW-DF2_zero_point_change_to_the_top_eV": -0.05, "rev-vdW-DF2_prefactor_over_the_top_at_300_°C_per_s": "1.9e+13", "log10_rate_constant_per_s": {"rev-vdW-DF2": [-7.5, -3.8, -1.2], "r²SCAN+rVV10": [-10.6, -6.4, -3.4], "optB88-vdW": [-7.3, -3.7, -1.1], "RPBE": [-5.5, -2.2, 0.2], "range": [5.1, 4.2, 3.6], "range_without_RPBE": [3.3, 2.7, 2.3]}}, "from_the_gas": {"about": "Of an ideal gas that is trapped at every collision, and then either leaves or takes this step, on 15 sites a nm². It assumes a free way to where the path begins, which may be a ready hole in the layer, so the real chance may be orders of magnitude lower.", "collisions_per_site_and_s_at_10_Pa": [14000.0, 13000.0, 12000.0], "log10_chance_per_collision_if_the_way_in_is_free": {"rev-vdW-DF2": [0.0, 0.0, 0.0], "r²SCAN+rVV10": [0.0, 0.0, 0.0], "optB88-vdW": [0.0, 0.0, 0.0], "RPBE": [-1.3, -1.7, -1.9], "range": [1.3, 1.7, 1.9], "range_without_RPBE": [0.0, 0.0, 0.0]}}}, "in_rev-vdW-DF2": {"apart": {"O2*": "O to 1 Ir (×2)", "O*": "O to 3 Ir"}, "along_the_path": {"before": {"eV_against_the_top_on_the_structures_mesh": -0.04, "parting_O1–O2_Å": 1.46, "bonded": "O to 1 Ir; O to 2 Ir"}, "top": {"eV_against_the_top_on_the_structures_mesh": 0.0, "parting_O1–O2_Å": 1.63, "bonded": "O to 1 Ir; O to 2 Ir"}, "after": {"eV_against_the_top_on_the_structures_mesh": -1.24, "parting_O1–O2_Å": 3.13, "bonded": "O to 1 Ir; O to 3 Ir"}}, "at_the_top": {"bonds_to_the_slab_Å": {"O1–Ir(s)": [1.91], "O2–Ir(s)": [2.09, 2.12]}, "own_bonds_Å": {"O1–O2": 1.63}, "bader_charge_e": -0.86, "bader_charges_e": {"O1": -0.4, "O2": -0.45}, "work_function_eV": {"the_layer_alone": 6.13, "with_it": 6.36}, "wavenumbers_cm-1": "374i 189 265 278 493 577", "to_the_nearest_spectators_Å": ["O1–O(l) 3.43", "O2–O(l) 3.53", "O1–O(l) 3.57"], "structure_Å": "O1 0.00 0.00 1.74; O2 -1.39 0.82 1.52; Ir(s) 0.53 -0.29 -0.07; Ir(s) -2.20 -0.27 -0.10; Ir(s) -0.85 2.03 -0.10; O(l) 0.50 -3.36 1.22; O(l) -3.52 3.62 1.22; O(l) 3.28 1.32 1.21"}}, "doubts": ["The barrier to getting through the layer from the gas has no estimate here, and may be what limits this step."], "run_times": ["a search for a fragment's layers with the learned potential PET-MAD (114 atoms): 1,346 s on 16 vCPUs (AMD EPYC).", "anneals by molecular dynamics, and relaxations with a learned potential, and not DFT (102 atoms): 136 s on one shared H100.", "relaxations with a learned potential, and not DFT (102 atoms): 1 s on one shared H100.", "rev-vdW-DF2 relaxation of a slab in our DFT code, 4 runs (102 atoms): 75 to 103 s each on 16 vCPUs (AMD EPYC).", "rev-vdW-DF2 single point on a slab in our DFT code, with a search for lower electronic states, 4 runs (102 to 104 atoms): 37 to 606 s each on 16 vCPUs (AMD EPYC).", "a search for a fragment's poses with the learned potential PET-MAD (98 atoms): 191 s on 16 vCPUs (AMD EPYC).", "a search for a step's saddles with the learned potential PET-MAD, 2 runs (98 to 104 atoms): 664 to 954 s each on 16 vCPUs (AMD EPYC).", "a search for a fragment's poses among spectators with the learned potential PET-MAD (104 atoms): 186 s on 16 vCPUs (AMD EPYC).", "rev-vdW-DF2 search for a saddle and its ends in our DFT code, with the learned potential PET-MAD choosing the steps (104 atoms): 1,176 s on 16 vCPUs (AMD EPYC).", "r²SCAN+rVV10 single point on a slab in our DFT code, with a search for lower electronic states, 2 runs (102 to 104 atoms): 274 to 368 s each on 16 vCPUs (AMD EPYC, Intel Xeon).", "optB88-vdW single point on a slab in our DFT code, with a search for lower electronic states, 2 runs (102 to 104 atoms): 58 to 85 s each on 16 vCPUs (AMD EPYC).", "RPBE single point on a slab in our DFT code, with a search for lower electronic states, 2 runs (102 to 104 atoms): 57 to 65 s each on 16 vCPUs (AMD EPYC).", "rev-vdW-DF2 force constants of an adsorbate by finite differences in our DFT code (104 atoms): 273 s on 16 vCPUs (AMD EPYC)."]}